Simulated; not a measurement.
{"series": "Added H atoms in amorphous In–Ga–Sn oxide (In:Ga:Sn = 4:1:1)", "what_changes": "the site", "about": "These values are gathered from the members' own records, and the series may have further members that aren't given here. A pair of members is compared in the methods that have both. The methods disagree on it if two put it in opposite orders, each by more than any stated margin, and it's otherwise too close to tell if one is within that margin. Signs are counted likewise. A percentage is null where the mean size is within the margin. Agreement between methods doesn't show that they're right.", "quantities": [{"quantity": "the level (+1/−1) from the conduction edge, in eV", "methods_and_checks": ["Plane-wave PAW DFT, in periodic amorphous cells of 52 to 72 metal atoms that a learned potential quenched and r²SCAN relaxed. r²SCAN found the structures, and the hybrids are single points there. DD-PBE0 has 1/ε∞ of exact exchange, and HISS is a double range-separated hybrid. \"HSE06, relaxed\" is no single point, but has each structure converged again in HSE06. At each charge DFT relaxed starting structures about the site, and for a full shell that stayed there a learned potential proposed more. The lowest form at the site was taken, which needn't be the lowest in the cell. Where hops were searched, it then settled, step by step, into any lower minimum that it reaches with its electrons kept, either over less than 0.2 eV or, if that minimum is no hop away, by a way no higher than its lowest hop. Values are for the settled form unless they say otherwise. H was searched throughout one sphere, of radius 3.5 Å about an O, so its forms lie at different places. At +1 it's a hydroxyl. At −1 it was searched as H⁻ on metal, and separately as a hydroxyl beside two electrons that metals trap within 4.2 Å of the H, and a level takes the lower of those in each method unless it says otherwise. That second search mostly began by drawing two metals together as the O between them made way, or by making room for a lone pair on any Sn, Sb or Ge. It had no learned potential, hops or settling, so how fast its form arises is unknown, and charge 0 wasn't started from it. A formation energy has the Fermi level at the conduction edge, counts O from ½O₂ and H from ½H₂ at rest, and has Kumagai and Oba's correction for a charge's images. A level (q/q′) is the Fermi level at which those charges tie. Levels are counted from the same method's conduction edge in the perfect cell, with its atoms at rest, so a negative one is in the gap and a positive one in the band. A site that has no such form, as one that traps nothing, has no value. A random sample of defects was repeated, across some tens of amorphous oxides of In or Sn with various other cations. From each method's conduction edge, 136 levels lay on average 0.53 eV higher in r²SCAN than in the RPA with G₀W₀'s edge, and 0.38 higher in HSE06 (20 and 14% of G₀W₀'s gap). DD-PBE0's and HISS's differed from the RPA's by 2 and 4% of it (root mean squares), though their gaps are 19 and 23% wider. None of those was a one-electron level, or that of a hydroxyl's own search. Shallow forms may ionise in a larger cell. Nothing that this method gives for defects in this film has been checked against measurements. Against six measured amorphous oxides with Sn or Mg, HSE06's gaps were on average 31% too narrow, and HISS's and DD-PBE0's 12 and 15% off (root mean squares). What follows is of the same method in oxides of In, Ga and Zn alone. We found no measured thermodynamic level or formation energy of this defect in an amorphous film, so those and their trends with composition are unchecked. r²SCAN and HSE06 make H a shallow donor in crystalline ZnO, In₂O₃ and β-Ga₂O₃, as H or muonium is observed to be, while DD-PBE0 and HISS put its (+1/−1) level 0.3 eV under β-Ga₂O₃'s conduction edge. In dense amorphous InGaZnO₄ each method makes the lowest H⁺ stabler than the lowest H⁻ up to the conduction edge, in all eight cells, and in HSE06 no neutral atom was stable at any of 58 sites, as measured carriers and muons imply. A hydroxyl beside two trapped electrons, which was searched after that check, is stabler than the cell's lowest H⁺ at the edge in one of them in DD-PBE0 and HISS, and in none in r²SCAN or HSE06. With no bar set, H⁻'s filled level there (at the 50 or so sites where it stood out from the valence band) was on average 27% shallower in HSE06 than a measured state that grows with H but may be OH's, and 3 to 6% deeper in HISS and DD-PBE0. Five of hydrogen's harmonic wavenumbers in crystalline ZnO and In₂O₃ were 5.3% from measured ones in r²SCAN (root mean square, with the stretches' anharmonicity taken out), which just misses our bar of 5%. HSE06's gap of amorphous InGaZnO₄ is 21% under measured ones, and DD-PBE0's and HISS's are 8 to 9% over."], "members": [{"member": "cell 1, site 147", "r²SCAN": 1.64, "HSE06": 1.52, "DD-PBE0": 1.21, "HISS": 1.18, "HSE06, relaxed": 1.49}, {"member": "cell 1, site 62", "note": "Its trapped form is shallow in r²SCAN.", "r²SCAN": 1.08, "HSE06": 0.98, "DD-PBE0": 0.7, "HISS": 0.79, "HSE06, relaxed": 0.92}, {"member": "cell 1, site 82", "note": "Its trapped form is shallow in r²SCAN.", "r²SCAN": 1.39, "HSE06": 1.24, "DD-PBE0": 0.93, "HISS": 0.94, "HSE06, relaxed": 1.15}, {"member": "cell 2, site 110", "r²SCAN": 1.04, "HSE06": 0.82, "DD-PBE0": 0.5, "HISS": 0.42, "HSE06, relaxed": 0.77}, {"member": "cell 2, site 61", "note": "Its trapped form is shallow in r²SCAN.", "r²SCAN": 1.21, "HSE06": 1.08, "DD-PBE0": 0.76, "HISS": 0.81}, {"member": "cell 2, site 96", "r²SCAN": 0.6, "HSE06": 0.41, "DD-PBE0": 0.09, "HISS": 0.06, "HSE06, relaxed": 0.36}, {"member": "cell 3, site 104", "note": "Its trapped form is shallow in r²SCAN.", "r²SCAN": 1.04, "HSE06": 0.98, "DD-PBE0": 0.67, "HISS": 0.74}, {"member": "cell 3, site 115", "note": "Its trapped form is shallow in r²SCAN.", "r²SCAN": 1.31, "HSE06": 1.12, "DD-PBE0": 0.8, "HISS": 0.75, "HSE06, relaxed": 1.04}, {"member": "cell 3, site 149", "note": "Its trapped form is shallow in r²SCAN.", "r²SCAN": 1.69, "HSE06": 1.53, "DD-PBE0": 1.22, "HISS": 1.17}, {"member": "cell 4, site 120", "note": "Its trapped form is shallow in r²SCAN.", "r²SCAN": 0.92, "HSE06": 0.73, "DD-PBE0": 0.42, "HISS": 0.4, "HSE06, relaxed": 0.69}, {"member": "cell 4, site 70", "r²SCAN": 1.24, "HSE06": 1.1, "DD-PBE0": 0.79, "HISS": 0.84, "HSE06, relaxed": 1.06}, {"member": "cell 4, site 88", "note": "Its trapped form is shallow in r²SCAN.", "r²SCAN": 1.25, "HSE06": 1.15, "DD-PBE0": 0.85, "HISS": 0.87, "HSE06, relaxed": 1.09}, {"member": "cell 5, site 103", "note": "Its trapped form is shallow in r²SCAN.", "r²SCAN": 1.41, "HSE06": 1.19, "DD-PBE0": 0.87, "HISS": 0.81}, {"member": "cell 5, site 152", "r²SCAN": 1.04, "HSE06": 0.95, "DD-PBE0": 0.63, "HISS": 0.7, "HSE06, relaxed": 0.92}, {"member": "cell 5, site 76", "note": "Its trapped form is shallow in r²SCAN.", "r²SCAN": 1.07, "HSE06": 1.04, "DD-PBE0": 0.73, "HISS": 0.92, "HSE06, relaxed": 1.0}, {"member": "cell 6, site 113", "note": "Its trapped form is shallow in r²SCAN.", "r²SCAN": 1.19, "HSE06": 1.05, "DD-PBE0": 0.73, "HISS": 0.76, "HSE06, relaxed": 1.0}, {"member": "cell 6, site 123", "note": "Its trapped form is shallow in r²SCAN.", "r²SCAN": 1.16, "HSE06": 1.11, "DD-PBE0": 0.8, "HISS": 0.91, "HSE06, relaxed": 1.06}, {"member": "cell 6, site 76", "r²SCAN": 1.01, "HSE06": 0.86, "DD-PBE0": 0.54, "HISS": 0.53, "HSE06, relaxed": 0.81}], "agreement": {"margin": 0.05, "all methods": {"on_each_member's_sign": {"agree": 18, "disagree": 0}, "on_each_pair's_order": {"agree": 101, "disagree": 12, "too_close_to_tell": 40}}, "HSE06 against r²SCAN": {"on_each_member's_sign": {"agree": 18, "disagree": 0}, "on_each_pair's_order": {"agree": 122, "disagree": 0, "too_close_to_tell": 31}, "mean_difference": -0.135, "mean_absolute_difference_as_percent_of_the_mean_size": 11.4, "mean_absolute_difference_in_changes_between_members_as_percent_of_their_mean_size": 23.0}, "DD-PBE0 against r²SCAN": {"on_each_member's_sign": {"agree": 18, "disagree": 0}, "on_each_pair's_order": {"agree": 121, "disagree": 0, "too_close_to_tell": 32}, "mean_difference": -0.447, "mean_absolute_difference_as_percent_of_the_mean_size": 37.8, "mean_absolute_difference_in_changes_between_members_as_percent_of_their_mean_size": 25.1}, "HISS against r²SCAN": {"on_each_member's_sign": {"agree": 18, "disagree": 0}, "on_each_pair's_order": {"agree": 101, "disagree": 12, "too_close_to_tell": 40}, "mean_difference": -0.427, "mean_absolute_difference_as_percent_of_the_mean_size": 36.1, "mean_absolute_difference_in_changes_between_members_as_percent_of_their_mean_size": 51.9}, "HSE06, relaxed against r²SCAN": {"on_each_member's_sign": {"agree": 14, "disagree": 0}, "on_each_pair's_order": {"agree": 72, "disagree": 0, "too_close_to_tell": 19}, "mean_difference": -0.184, "mean_absolute_difference_as_percent_of_the_mean_size": 16.2, "mean_absolute_difference_in_changes_between_members_as_percent_of_their_mean_size": 27.4}}}, {"quantity": "the level (+1/−1) from the conduction edge once each charge has made the most downhill of its lowest few hops, if any, in eV", "methods_and_checks": ["Plane-wave PAW DFT, in periodic amorphous cells of 52 to 72 metal atoms that a learned potential quenched and r²SCAN relaxed. r²SCAN found the structures, and the hybrids are single points there. DD-PBE0 has 1/ε∞ of exact exchange, and HISS is a double range-separated hybrid. \"HSE06, relaxed\" is no single point, but has each structure converged again in HSE06. At each charge DFT relaxed starting structures about the site, and for a full shell that stayed there a learned potential proposed more. The lowest form at the site was taken, which needn't be the lowest in the cell. Where hops were searched, it then settled, step by step, into any lower minimum that it reaches with its electrons kept, either over less than 0.2 eV or, if that minimum is no hop away, by a way no higher than its lowest hop. Values are for the settled form unless they say otherwise. H was searched throughout one sphere, of radius 3.5 Å about an O, so its forms lie at different places. At +1 it's a hydroxyl. At −1 it was searched as H⁻ on metal, and separately as a hydroxyl beside two electrons that metals trap within 4.2 Å of the H, and a level takes the lower of those in each method unless it says otherwise. That second search mostly began by drawing two metals together as the O between them made way, or by making room for a lone pair on any Sn, Sb or Ge. It had no learned potential, hops or settling, so how fast its form arises is unknown, and charge 0 wasn't started from it. A formation energy has the Fermi level at the conduction edge, counts O from ½O₂ and H from ½H₂ at rest, and has Kumagai and Oba's correction for a charge's images. A level (q/q′) is the Fermi level at which those charges tie. Levels are counted from the same method's conduction edge in the perfect cell, with its atoms at rest, so a negative one is in the gap and a positive one in the band. A site that has no such form, as one that traps nothing, has no value. A random sample of defects was repeated, across some tens of amorphous oxides of In or Sn with various other cations. From each method's conduction edge, 136 levels lay on average 0.53 eV higher in r²SCAN than in the RPA with G₀W₀'s edge, and 0.38 higher in HSE06 (20 and 14% of G₀W₀'s gap). DD-PBE0's and HISS's differed from the RPA's by 2 and 4% of it (root mean squares), though their gaps are 19 and 23% wider. None of those was a one-electron level, or that of a hydroxyl's own search. Shallow forms may ionise in a larger cell. Nothing that this method gives for defects in this film has been checked against measurements. Against six measured amorphous oxides with Sn or Mg, HSE06's gaps were on average 31% too narrow, and HISS's and DD-PBE0's 12 and 15% off (root mean squares). What follows is of the same method in oxides of In, Ga and Zn alone. We found no measured thermodynamic level or formation energy of this defect in an amorphous film, so those and their trends with composition are unchecked. r²SCAN and HSE06 make H a shallow donor in crystalline ZnO, In₂O₃ and β-Ga₂O₃, as H or muonium is observed to be, while DD-PBE0 and HISS put its (+1/−1) level 0.3 eV under β-Ga₂O₃'s conduction edge. In dense amorphous InGaZnO₄ each method makes the lowest H⁺ stabler than the lowest H⁻ up to the conduction edge, in all eight cells, and in HSE06 no neutral atom was stable at any of 58 sites, as measured carriers and muons imply. A hydroxyl beside two trapped electrons, which was searched after that check, is stabler than the cell's lowest H⁺ at the edge in one of them in DD-PBE0 and HISS, and in none in r²SCAN or HSE06. With no bar set, H⁻'s filled level there (at the 50 or so sites where it stood out from the valence band) was on average 27% shallower in HSE06 than a measured state that grows with H but may be OH's, and 3 to 6% deeper in HISS and DD-PBE0. Five of hydrogen's harmonic wavenumbers in crystalline ZnO and In₂O₃ were 5.3% from measured ones in r²SCAN (root mean square, with the stretches' anharmonicity taken out), which just misses our bar of 5%. HSE06's gap of amorphous InGaZnO₄ is 21% under measured ones, and DD-PBE0's and HISS's are 8 to 9% over."], "members": [{"member": "cell 1, site 147", "r²SCAN": 1.48, "HSE06": 1.31, "DD-PBE0": 0.98, "HISS": 0.82, "HSE06, relaxed": 1.25}, {"member": "cell 1, site 62", "note": "Its trapped form is shallow in r²SCAN.", "r²SCAN": 1.08, "HSE06": 0.98, "DD-PBE0": 0.7, "HISS": 0.79, "HSE06, relaxed": 0.92}, {"member": "cell 1, site 82", "note": "Its trapped form is shallow in r²SCAN.", "r²SCAN": 1.39, "HSE06": 1.24, "DD-PBE0": 0.93, "HISS": 0.94, "HSE06, relaxed": 1.15}, {"member": "cell 2, site 110", "r²SCAN": 1.04, "HSE06": 0.78, "DD-PBE0": 0.46, "HISS": 0.35, "HSE06, relaxed": 0.72}, {"member": "cell 2, site 61", "note": "Its trapped form is shallow in r²SCAN.", "r²SCAN": 1.21, "HSE06": 1.08, "DD-PBE0": 0.76, "HISS": 0.81}, {"member": "cell 2, site 96", "r²SCAN": 0.6, "HSE06": 0.41, "DD-PBE0": 0.09, "HISS": 0.06, "HSE06, relaxed": 0.36}, {"member": "cell 3, site 104", "note": "Its trapped form is shallow in r²SCAN.", "r²SCAN": 1.04, "HSE06": 0.98, "DD-PBE0": 0.67, "HISS": 0.74}, {"member": "cell 3, site 115", "note": "Its trapped form is shallow in r²SCAN.", "r²SCAN": 1.31, "HSE06": 1.12, "DD-PBE0": 0.8, "HISS": 0.75, "HSE06, relaxed": 1.04}, {"member": "cell 3, site 149", "note": "Its trapped form is shallow in r²SCAN.", "r²SCAN": 1.69, "HSE06": 1.53, "DD-PBE0": 1.22, "HISS": 1.17}, {"member": "cell 4, site 120", "note": "Its trapped form is shallow in r²SCAN.", "r²SCAN": 0.92, "HSE06": 0.73, "DD-PBE0": 0.42, "HISS": 0.4, "HSE06, relaxed": 0.69}, {"member": "cell 4, site 70", "r²SCAN": 1.24, "HSE06": 1.1, "DD-PBE0": 0.79, "HISS": 0.84, "HSE06, relaxed": 1.06}, {"member": "cell 4, site 88", "note": "Its trapped form is shallow in r²SCAN.", "r²SCAN": 1.25, "HSE06": 1.15, "DD-PBE0": 0.85, "HISS": 0.75, "HSE06, relaxed": 1.09}, {"member": "cell 5, site 103", "note": "Its trapped form is shallow in r²SCAN.", "r²SCAN": 1.41, "HSE06": 1.19, "DD-PBE0": 0.87, "HISS": 0.81}, {"member": "cell 5, site 152", "r²SCAN": 1.04, "HSE06": 0.95, "DD-PBE0": 0.63, "HISS": 0.7, "HSE06, relaxed": 0.92}, {"member": "cell 5, site 76", "note": "Its trapped form is shallow in r²SCAN.", "r²SCAN": 1.07, "HSE06": 1.04, "DD-PBE0": 0.73, "HISS": 0.92, "HSE06, relaxed": 1.0}, {"member": "cell 6, site 113", "note": "Its trapped form is shallow in r²SCAN.", "r²SCAN": 1.19, "HSE06": 1.05, "DD-PBE0": 0.73, "HISS": 0.76, "HSE06, relaxed": 1.0}, {"member": "cell 6, site 123", "note": "Its trapped form is shallow in r²SCAN.", "r²SCAN": 1.16, "HSE06": 1.11, "DD-PBE0": 0.8, "HISS": 0.91, "HSE06, relaxed": 1.06}, {"member": "cell 6, site 76", "r²SCAN": 1.05, "HSE06": 0.88, "DD-PBE0": 0.57, "HISS": 0.51, "HSE06, relaxed": 0.83}], "agreement": {"margin": 0.05, "all methods": {"on_each_member's_sign": {"agree": 18, "disagree": 0}, "on_each_pair's_order": {"agree": 89, "disagree": 17, "too_close_to_tell": 47}}, "HSE06 against r²SCAN": {"on_each_member's_sign": {"agree": 18, "disagree": 0}, "on_each_pair's_order": {"agree": 120, "disagree": 0, "too_close_to_tell": 33}, "mean_difference": -0.141, "mean_absolute_difference_as_percent_of_the_mean_size": 12.0, "mean_absolute_difference_in_changes_between_members_as_percent_of_their_mean_size": 26.6}, "DD-PBE0 against r²SCAN": {"on_each_member's_sign": {"agree": 18, "disagree": 0}, "on_each_pair's_order": {"agree": 118, "disagree": 0, "too_close_to_tell": 35}, "mean_difference": -0.454, "mean_absolute_difference_as_percent_of_the_mean_size": 38.6, "mean_absolute_difference_in_changes_between_members_as_percent_of_their_mean_size": 28.9}, "HISS against r²SCAN": {"on_each_member's_sign": {"agree": 18, "disagree": 0}, "on_each_pair's_order": {"agree": 90, "disagree": 15, "too_close_to_tell": 48}, "mean_difference": -0.452, "mean_absolute_difference_as_percent_of_the_mean_size": 38.5, "mean_absolute_difference_in_changes_between_members_as_percent_of_their_mean_size": 63.7}, "HSE06, relaxed against r²SCAN": {"on_each_member's_sign": {"agree": 14, "disagree": 0}, "on_each_pair's_order": {"agree": 69, "disagree": 0, "too_close_to_tell": 22}, "mean_difference": -0.195, "mean_absolute_difference_as_percent_of_the_mean_size": 17.3, "mean_absolute_difference_in_changes_between_members_as_percent_of_their_mean_size": 33.3}}}, {"quantity": "the formation energy at charge +1, in eV", "methods_and_checks": ["Plane-wave PAW DFT, in periodic amorphous cells of 52 to 72 metal atoms that a learned potential quenched and r²SCAN relaxed. r²SCAN found the structures, and the hybrids are single points there. DD-PBE0 has 1/ε∞ of exact exchange, and HISS is a double range-separated hybrid. \"HSE06, relaxed\" is no single point, but has each structure converged again in HSE06. At each charge DFT relaxed starting structures about the site, and for a full shell that stayed there a learned potential proposed more. The lowest form at the site was taken, which needn't be the lowest in the cell. Where hops were searched, it then settled, step by step, into any lower minimum that it reaches with its electrons kept, either over less than 0.2 eV or, if that minimum is no hop away, by a way no higher than its lowest hop. Values are for the settled form unless they say otherwise. H was searched throughout one sphere, of radius 3.5 Å about an O, so its forms lie at different places. At +1 it's a hydroxyl. At −1 it was searched as H⁻ on metal, and separately as a hydroxyl beside two electrons that metals trap within 4.2 Å of the H, and a level takes the lower of those in each method unless it says otherwise. That second search mostly began by drawing two metals together as the O between them made way, or by making room for a lone pair on any Sn, Sb or Ge. It had no learned potential, hops or settling, so how fast its form arises is unknown, and charge 0 wasn't started from it. A formation energy has the Fermi level at the conduction edge, counts O from ½O₂ and H from ½H₂ at rest, and has Kumagai and Oba's correction for a charge's images. A level (q/q′) is the Fermi level at which those charges tie. Levels are counted from the same method's conduction edge in the perfect cell, with its atoms at rest, so a negative one is in the gap and a positive one in the band. A site that has no such form, as one that traps nothing, has no value. A random sample of defects was repeated, across some tens of amorphous oxides of In or Sn with various other cations. From each method's conduction edge, 136 levels lay on average 0.53 eV higher in r²SCAN than in the RPA with G₀W₀'s edge, and 0.38 higher in HSE06 (20 and 14% of G₀W₀'s gap). DD-PBE0's and HISS's differed from the RPA's by 2 and 4% of it (root mean squares), though their gaps are 19 and 23% wider. None of those was a one-electron level, or that of a hydroxyl's own search. Shallow forms may ionise in a larger cell. Nothing that this method gives for defects in this film has been checked against measurements. Against six measured amorphous oxides with Sn or Mg, HSE06's gaps were on average 31% too narrow, and HISS's and DD-PBE0's 12 and 15% off (root mean squares). What follows is of the same method in oxides of In, Ga and Zn alone. We found no measured thermodynamic level or formation energy of this defect in an amorphous film, so those and their trends with composition are unchecked. r²SCAN and HSE06 make H a shallow donor in crystalline ZnO, In₂O₃ and β-Ga₂O₃, as H or muonium is observed to be, while DD-PBE0 and HISS put its (+1/−1) level 0.3 eV under β-Ga₂O₃'s conduction edge. In dense amorphous InGaZnO₄ each method makes the lowest H⁺ stabler than the lowest H⁻ up to the conduction edge, in all eight cells, and in HSE06 no neutral atom was stable at any of 58 sites, as measured carriers and muons imply. A hydroxyl beside two trapped electrons, which was searched after that check, is stabler than the cell's lowest H⁺ at the edge in one of them in DD-PBE0 and HISS, and in none in r²SCAN or HSE06. With no bar set, H⁻'s filled level there (at the 50 or so sites where it stood out from the valence band) was on average 27% shallower in HSE06 than a measured state that grows with H but may be OH's, and 3 to 6% deeper in HISS and DD-PBE0. Five of hydrogen's harmonic wavenumbers in crystalline ZnO and In₂O₃ were 5.3% from measured ones in r²SCAN (root mean square, with the stretches' anharmonicity taken out), which just misses our bar of 5%. HSE06's gap of amorphous InGaZnO₄ is 21% under measured ones, and DD-PBE0's and HISS's are 8 to 9% over."], "members": [{"member": "cell 1, site 147", "note": "Its own metals are In3.", "r²SCAN": -1.24, "HSE06": -1.05, "DD-PBE0": -0.73, "HISS": -0.61, "HSE06, relaxed": -1.01}, {"member": "cell 1, site 62", "note": "Its own metals are In3.", "r²SCAN": -1.62, "HSE06": -1.48, "DD-PBE0": -1.17, "HISS": -1.12, "HSE06, relaxed": -1.45}, {"member": "cell 1, site 82", "note": "Its own metals are InGa.", "r²SCAN": -1.48, "HSE06": -1.36, "DD-PBE0": -1.04, "HISS": -1.0, "HSE06, relaxed": -1.29}, {"member": "cell 2, site 110", "note": "Its own metals are In3.", "r²SCAN": -1.32, "HSE06": -1.11, "DD-PBE0": -0.79, "HISS": -0.66, "HSE06, relaxed": -1.04}, {"member": "cell 2, site 61", "note": "Its own metals are In2.", "r²SCAN": -1.52, "HSE06": -1.47, "DD-PBE0": -1.16, "HISS": -1.26, "HSE06, relaxed": -1.4}, {"member": "cell 2, site 96", "note": "Its own metals are In2Ga.", "r²SCAN": -1.31, "HSE06": -1.25, "DD-PBE0": -0.93, "HISS": -0.98, "HSE06, relaxed": -1.18}, {"member": "cell 3, site 104", "note": "Its own metals are In3.", "r²SCAN": -1.17, "HSE06": -1.18, "DD-PBE0": -0.87, "HISS": -0.93}, {"member": "cell 3, site 115", "note": "Its own metals are InGaSn.", "r²SCAN": -1.44, "HSE06": -1.45, "DD-PBE0": -1.13, "HISS": -1.23, "HSE06, relaxed": -1.34}, {"member": "cell 3, site 149", "note": "Its own metals are InSn.", "r²SCAN": -1.5, "HSE06": -1.34, "DD-PBE0": -1.03, "HISS": -0.92, "HSE06, relaxed": -1.26}, {"member": "cell 4, site 120", "note": "Its own metals are GaSn.", "r²SCAN": -0.97, "HSE06": -0.79, "DD-PBE0": -0.47, "HISS": -0.34, "HSE06, relaxed": -0.75}, {"member": "cell 4, site 70", "note": "Its own metals are In3.", "r²SCAN": -1.55, "HSE06": -1.46, "DD-PBE0": -1.15, "HISS": -1.19, "HSE06, relaxed": -1.42}, {"member": "cell 4, site 88", "note": "Its own metals are InGa.", "r²SCAN": -1.36, "HSE06": -1.14, "DD-PBE0": -0.82, "HISS": -0.67, "HSE06, relaxed": -1.1}, {"member": "cell 5, site 103", "note": "Its own metals are InSn.", "r²SCAN": -1.45, "HSE06": -1.36, "DD-PBE0": -1.05, "HISS": -1.0, "HSE06, relaxed": -1.33}, {"member": "cell 5, site 152", "note": "Its own metals are In2Ga.", "r²SCAN": -1.29, "HSE06": -1.23, "DD-PBE0": -0.92, "HISS": -0.97, "HSE06, relaxed": -1.2}, {"member": "cell 5, site 76", "note": "Its own metals are In2Ga.", "r²SCAN": -1.37, "HSE06": -1.41, "DD-PBE0": -1.09, "HISS": -1.24, "HSE06, relaxed": -1.38}, {"member": "cell 6, site 113", "note": "Its own metals are In3.", "r²SCAN": -1.25, "HSE06": -1.1, "DD-PBE0": -0.79, "HISS": -0.74, "HSE06, relaxed": -1.06}, {"member": "cell 6, site 123", "note": "Its own metals are In3.", "r²SCAN": -1.47, "HSE06": -1.35, "DD-PBE0": -1.04, "HISS": -0.99, "HSE06, relaxed": -1.31}, {"member": "cell 6, site 76", "note": "Its own metals are InSn.", "r²SCAN": -1.65, "HSE06": -1.63, "DD-PBE0": -1.32, "HISS": -1.42, "HSE06, relaxed": -1.6}], "agreement": {"margin": 0.05, "all methods": {"on_each_member's_sign": {"agree": 18, "disagree": 0}, "on_each_pair's_order": {"agree": 95, "disagree": 17, "too_close_to_tell": 41}}, "HSE06 against r²SCAN": {"on_each_member's_sign": {"agree": 18, "disagree": 0}, "on_each_pair's_order": {"agree": 108, "disagree": 7, "too_close_to_tell": 38}, "mean_difference": 0.1, "mean_absolute_difference_as_percent_of_the_mean_size": 7.7, "mean_absolute_difference_in_changes_between_members_as_percent_of_their_mean_size": 48.2}, "DD-PBE0 against r²SCAN": {"on_each_member's_sign": {"agree": 18, "disagree": 0}, "on_each_pair's_order": {"agree": 109, "disagree": 6, "too_close_to_tell": 38}, "mean_difference": 0.414, "mean_absolute_difference_as_percent_of_the_mean_size": 29.9, "mean_absolute_difference_in_changes_between_members_as_percent_of_their_mean_size": 49.1}, "HISS against r²SCAN": {"on_each_member's_sign": {"agree": 18, "disagree": 0}, "on_each_pair's_order": {"agree": 95, "disagree": 17, "too_close_to_tell": 41}, "mean_difference": 0.427, "mean_absolute_difference_as_percent_of_the_mean_size": 30.8, "mean_absolute_difference_in_changes_between_members_as_percent_of_their_mean_size": 105.9}, "HSE06, relaxed against r²SCAN": {"on_each_member's_sign": {"agree": 17, "disagree": 0}, "on_each_pair's_order": {"agree": 97, "disagree": 5, "too_close_to_tell": 34}, "mean_difference": 0.157, "mean_absolute_difference_as_percent_of_the_mean_size": 11.3, "mean_absolute_difference_in_changes_between_members_as_percent_of_their_mean_size": 48.5}}}, {"quantity": "the formation energy at charge −1, in eV", "methods_and_checks": ["Plane-wave PAW DFT, in periodic amorphous cells of 52 to 72 metal atoms that a learned potential quenched and r²SCAN relaxed. r²SCAN found the structures, and the hybrids are single points there. DD-PBE0 has 1/ε∞ of exact exchange, and HISS is a double range-separated hybrid. \"HSE06, relaxed\" is no single point, but has each structure converged again in HSE06. At each charge DFT relaxed starting structures about the site, and for a full shell that stayed there a learned potential proposed more. The lowest form at the site was taken, which needn't be the lowest in the cell. Where hops were searched, it then settled, step by step, into any lower minimum that it reaches with its electrons kept, either over less than 0.2 eV or, if that minimum is no hop away, by a way no higher than its lowest hop. Values are for the settled form unless they say otherwise. H was searched throughout one sphere, of radius 3.5 Å about an O, so its forms lie at different places. At +1 it's a hydroxyl. At −1 it was searched as H⁻ on metal, and separately as a hydroxyl beside two electrons that metals trap within 4.2 Å of the H, and a level takes the lower of those in each method unless it says otherwise. That second search mostly began by drawing two metals together as the O between them made way, or by making room for a lone pair on any Sn, Sb or Ge. It had no learned potential, hops or settling, so how fast its form arises is unknown, and charge 0 wasn't started from it. A formation energy has the Fermi level at the conduction edge, counts O from ½O₂ and H from ½H₂ at rest, and has Kumagai and Oba's correction for a charge's images. A level (q/q′) is the Fermi level at which those charges tie. Levels are counted from the same method's conduction edge in the perfect cell, with its atoms at rest, so a negative one is in the gap and a positive one in the band. A site that has no such form, as one that traps nothing, has no value. A random sample of defects was repeated, across some tens of amorphous oxides of In or Sn with various other cations. From each method's conduction edge, 136 levels lay on average 0.53 eV higher in r²SCAN than in the RPA with G₀W₀'s edge, and 0.38 higher in HSE06 (20 and 14% of G₀W₀'s gap). DD-PBE0's and HISS's differed from the RPA's by 2 and 4% of it (root mean squares), though their gaps are 19 and 23% wider. None of those was a one-electron level, or that of a hydroxyl's own search. Shallow forms may ionise in a larger cell. Nothing that this method gives for defects in this film has been checked against measurements. Against six measured amorphous oxides with Sn or Mg, HSE06's gaps were on average 31% too narrow, and HISS's and DD-PBE0's 12 and 15% off (root mean squares). What follows is of the same method in oxides of In, Ga and Zn alone. We found no measured thermodynamic level or formation energy of this defect in an amorphous film, so those and their trends with composition are unchecked. r²SCAN and HSE06 make H a shallow donor in crystalline ZnO, In₂O₃ and β-Ga₂O₃, as H or muonium is observed to be, while DD-PBE0 and HISS put its (+1/−1) level 0.3 eV under β-Ga₂O₃'s conduction edge. In dense amorphous InGaZnO₄ each method makes the lowest H⁺ stabler than the lowest H⁻ up to the conduction edge, in all eight cells, and in HSE06 no neutral atom was stable at any of 58 sites, as measured carriers and muons imply. A hydroxyl beside two trapped electrons, which was searched after that check, is stabler than the cell's lowest H⁺ at the edge in one of them in DD-PBE0 and HISS, and in none in r²SCAN or HSE06. With no bar set, H⁻'s filled level there (at the 50 or so sites where it stood out from the valence band) was on average 27% shallower in HSE06 than a measured state that grows with H but may be OH's, and 3 to 6% deeper in HISS and DD-PBE0. Five of hydrogen's harmonic wavenumbers in crystalline ZnO and In₂O₃ were 5.3% from measured ones in r²SCAN (root mean square, with the stretches' anharmonicity taken out), which just misses our bar of 5%. HSE06's gap of amorphous InGaZnO₄ is 21% under measured ones, and DD-PBE0's and HISS's are 8 to 9% over."], "members": [{"member": "cell 1, site 147", "r²SCAN": 2.03, "HSE06": 2.0, "DD-PBE0": 1.69, "HISS": 1.75, "HSE06, relaxed": 1.96}, {"member": "cell 1, site 62", "note": "Its trapped form is shallow in r²SCAN.", "r²SCAN": 0.54, "HSE06": 0.49, "DD-PBE0": 0.23, "HISS": 0.46, "HSE06, relaxed": 0.39}, {"member": "cell 1, site 82", "note": "Its trapped form is shallow in r²SCAN.", "r²SCAN": 1.31, "HSE06": 1.11, "DD-PBE0": 0.81, "HISS": 0.89, "HSE06, relaxed": 1.0}, {"member": "cell 2, site 110", "r²SCAN": 0.76, "HSE06": 0.53, "DD-PBE0": 0.21, "HISS": 0.17, "HSE06, relaxed": 0.5}, {"member": "cell 2, site 61", "note": "Its trapped form is shallow in r²SCAN.", "r²SCAN": 0.91, "HSE06": 0.68, "DD-PBE0": 0.37, "HISS": 0.37}, {"member": "cell 2, site 96", "r²SCAN": -0.1, "HSE06": -0.43, "DD-PBE0": -0.75, "HISS": -0.87, "HSE06, relaxed": -0.47}, {"member": "cell 3, site 104", "note": "Its trapped form is shallow in r²SCAN.", "r²SCAN": 0.92, "HSE06": 0.77, "DD-PBE0": 0.47, "HISS": 0.55, "HSE06, relaxed": 0.71}, {"member": "cell 3, site 115", "note": "Its trapped form is shallow in r²SCAN.", "r²SCAN": 1.19, "HSE06": 0.79, "DD-PBE0": 0.47, "HISS": 0.28, "HSE06, relaxed": 0.75}, {"member": "cell 3, site 149", "note": "Its trapped form is shallow in r²SCAN.", "r²SCAN": 1.88, "HSE06": 1.71, "DD-PBE0": 1.41, "HISS": 1.42}, {"member": "cell 4, site 120", "note": "Its trapped form is shallow in r²SCAN.", "r²SCAN": 0.87, "HSE06": 0.67, "DD-PBE0": 0.36, "HISS": 0.45, "HSE06, relaxed": 0.63}, {"member": "cell 4, site 70", "r²SCAN": 0.94, "HSE06": 0.75, "DD-PBE0": 0.43, "HISS": 0.49, "HSE06, relaxed": 0.7}, {"member": "cell 4, site 88", "note": "Its trapped form is shallow in r²SCAN.", "r²SCAN": 1.14, "HSE06": 1.16, "DD-PBE0": 0.87, "HISS": 1.07, "HSE06, relaxed": 1.07}, {"member": "cell 5, site 103", "note": "Its trapped form is shallow in r²SCAN.", "r²SCAN": 1.37, "HSE06": 1.01, "DD-PBE0": 0.7, "HISS": 0.61}, {"member": "cell 5, site 152", "r²SCAN": 0.79, "HSE06": 0.66, "DD-PBE0": 0.35, "HISS": 0.44, "HSE06, relaxed": 0.64}, {"member": "cell 5, site 76", "note": "Its trapped form is shallow in r²SCAN.", "r²SCAN": 0.78, "HSE06": 0.67, "DD-PBE0": 0.37, "HISS": 0.6, "HSE06, relaxed": 0.62}, {"member": "cell 6, site 113", "note": "Its trapped form is shallow in r²SCAN.", "r²SCAN": 1.13, "HSE06": 0.99, "DD-PBE0": 0.67, "HISS": 0.79, "HSE06, relaxed": 0.94}, {"member": "cell 6, site 123", "note": "Its trapped form is shallow in r²SCAN.", "r²SCAN": 0.86, "HSE06": 0.86, "DD-PBE0": 0.56, "HISS": 0.84, "HSE06, relaxed": 0.82}, {"member": "cell 6, site 76", "r²SCAN": 0.36, "HSE06": 0.08, "DD-PBE0": -0.24, "HISS": -0.37, "HSE06, relaxed": 0.01}], "agreement": {"margin": 0.05, "all methods": {"on_each_member's_sign": {"agree": 17, "disagree": 1}, "on_each_pair's_order": {"agree": 109, "disagree": 22, "too_close_to_tell": 22}}, "HSE06 against r²SCAN": {"on_each_member's_sign": {"agree": 18, "disagree": 0}, "on_each_pair's_order": {"agree": 126, "disagree": 6, "too_close_to_tell": 21}, "mean_difference": -0.177, "mean_absolute_difference_as_percent_of_the_mean_size": 18.0, "mean_absolute_difference_in_changes_between_members_as_percent_of_their_mean_size": 25.4}, "DD-PBE0 against r²SCAN": {"on_each_member's_sign": {"agree": 17, "disagree": 1}, "on_each_pair's_order": {"agree": 126, "disagree": 7, "too_close_to_tell": 20}, "mean_difference": -0.483, "mean_absolute_difference_as_percent_of_the_mean_size": 48.7, "mean_absolute_difference_in_changes_between_members_as_percent_of_their_mean_size": 27.4}, "HISS against r²SCAN": {"on_each_member's_sign": {"agree": 17, "disagree": 1}, "on_each_pair's_order": {"agree": 109, "disagree": 22, "too_close_to_tell": 22}, "mean_difference": -0.43, "mean_absolute_difference_as_percent_of_the_mean_size": 43.3, "mean_absolute_difference_in_changes_between_members_as_percent_of_their_mean_size": 54.5}, "HSE06, relaxed against r²SCAN": {"on_each_member's_sign": {"agree": 14, "disagree": 0, "too_close_to_tell": 1}, "on_each_pair's_order": {"agree": 88, "disagree": 5, "too_close_to_tell": 12}, "mean_difference": -0.217, "mean_absolute_difference_as_percent_of_the_mean_size": 23.7, "mean_absolute_difference_in_changes_between_members_as_percent_of_their_mean_size": 26.8}}}, {"quantity": "the level (+1/−1) from the conduction edge with H⁻ alone at −1, in eV", "methods_and_checks": ["Plane-wave PAW DFT, in periodic amorphous cells of 52 to 72 metal atoms that a learned potential quenched and r²SCAN relaxed. r²SCAN found the structures, and the hybrids are single points there. DD-PBE0 has 1/ε∞ of exact exchange, and HISS is a double range-separated hybrid. \"HSE06, relaxed\" is no single point, but has each structure converged again in HSE06. At each charge DFT relaxed starting structures about the site, and for a full shell that stayed there a learned potential proposed more. The lowest form at the site was taken, which needn't be the lowest in the cell. Where hops were searched, it then settled, step by step, into any lower minimum that it reaches with its electrons kept, either over less than 0.2 eV or, if that minimum is no hop away, by a way no higher than its lowest hop. Values are for the settled form unless they say otherwise. H was searched throughout one sphere, of radius 3.5 Å about an O, so its forms lie at different places. At +1 it's a hydroxyl. At −1 it was searched as H⁻ on metal, and separately as a hydroxyl beside two electrons that metals trap within 4.2 Å of the H, and a level takes the lower of those in each method unless it says otherwise. That second search mostly began by drawing two metals together as the O between them made way, or by making room for a lone pair on any Sn, Sb or Ge. It had no learned potential, hops or settling, so how fast its form arises is unknown, and charge 0 wasn't started from it. A formation energy has the Fermi level at the conduction edge, counts O from ½O₂ and H from ½H₂ at rest, and has Kumagai and Oba's correction for a charge's images. A level (q/q′) is the Fermi level at which those charges tie. Levels are counted from the same method's conduction edge in the perfect cell, with its atoms at rest, so a negative one is in the gap and a positive one in the band. A site that has no such form, as one that traps nothing, has no value. A random sample of defects was repeated, across some tens of amorphous oxides of In or Sn with various other cations. From each method's conduction edge, 136 levels lay on average 0.53 eV higher in r²SCAN than in the RPA with G₀W₀'s edge, and 0.38 higher in HSE06 (20 and 14% of G₀W₀'s gap). DD-PBE0's and HISS's differed from the RPA's by 2 and 4% of it (root mean squares), though their gaps are 19 and 23% wider. None of those was a one-electron level, or that of a hydroxyl's own search. Shallow forms may ionise in a larger cell. Nothing that this method gives for defects in this film has been checked against measurements. Against six measured amorphous oxides with Sn or Mg, HSE06's gaps were on average 31% too narrow, and HISS's and DD-PBE0's 12 and 15% off (root mean squares). What follows is of the same method in oxides of In, Ga and Zn alone. We found no measured thermodynamic level or formation energy of this defect in an amorphous film, so those and their trends with composition are unchecked. r²SCAN and HSE06 make H a shallow donor in crystalline ZnO, In₂O₃ and β-Ga₂O₃, as H or muonium is observed to be, while DD-PBE0 and HISS put its (+1/−1) level 0.3 eV under β-Ga₂O₃'s conduction edge. In dense amorphous InGaZnO₄ each method makes the lowest H⁺ stabler than the lowest H⁻ up to the conduction edge, in all eight cells, and in HSE06 no neutral atom was stable at any of 58 sites, as measured carriers and muons imply. A hydroxyl beside two trapped electrons, which was searched after that check, is stabler than the cell's lowest H⁺ at the edge in one of them in DD-PBE0 and HISS, and in none in r²SCAN or HSE06. With no bar set, H⁻'s filled level there (at the 50 or so sites where it stood out from the valence band) was on average 27% shallower in HSE06 than a measured state that grows with H but may be OH's, and 3 to 6% deeper in HISS and DD-PBE0. Five of hydrogen's harmonic wavenumbers in crystalline ZnO and In₂O₃ were 5.3% from measured ones in r²SCAN (root mean square, with the stretches' anharmonicity taken out), which just misses our bar of 5%. HSE06's gap of amorphous InGaZnO₄ is 21% under measured ones, and DD-PBE0's and HISS's are 8 to 9% over."], "members": [{"member": "cell 1, site 147", "r²SCAN": 1.73, "HSE06": 1.58, "DD-PBE0": 1.26, "HISS": 1.18, "HSE06, relaxed": 1.53}, {"member": "cell 1, site 62", "r²SCAN": 1.41, "HSE06": 1.31, "DD-PBE0": 0.99, "HISS": 0.96, "HSE06, relaxed": 1.28}, {"member": "cell 1, site 82", "r²SCAN": 1.83, "HSE06": 1.71, "DD-PBE0": 1.39, "HISS": 1.3, "HSE06, relaxed": 1.63}, {"member": "cell 2, site 110", "r²SCAN": 1.32, "HSE06": 1.09, "DD-PBE0": 0.76, "HISS": 0.59, "HSE06, relaxed": 1.03}, {"member": "cell 2, site 61", "r²SCAN": 1.6, "HSE06": 1.52, "DD-PBE0": 1.2, "HISS": 1.24, "HSE06, relaxed": 1.46}, {"member": "cell 2, site 96", "r²SCAN": 1.14, "HSE06": 1.02, "DD-PBE0": 0.69, "HISS": 0.64, "HSE06, relaxed": 0.95}, {"member": "cell 3, site 104", "r²SCAN": 1.51, "HSE06": 1.36, "DD-PBE0": 1.04, "HISS": 0.92}, {"member": "cell 3, site 115", "r²SCAN": 1.9, "HSE06": 1.74, "DD-PBE0": 1.42, "HISS": 1.32, "HSE06, relaxed": 1.67}, {"member": "cell 3, site 149", "r²SCAN": 1.71, "HSE06": 1.57, "DD-PBE0": 1.25, "HISS": 1.17, "HSE06, relaxed": 1.47}, {"member": "cell 4, site 120", "r²SCAN": 1.05, "HSE06": 0.88, "DD-PBE0": 0.56, "HISS": 0.43, "HSE06, relaxed": 0.85}, {"member": "cell 4, site 70", "r²SCAN": 1.56, "HSE06": 1.48, "DD-PBE0": 1.16, "HISS": 1.19, "HSE06, relaxed": 1.44}, {"member": "cell 4, site 88", "r²SCAN": 1.42, "HSE06": 1.28, "DD-PBE0": 0.96, "HISS": 0.87, "HSE06, relaxed": 1.2}, {"member": "cell 5, site 103", "r²SCAN": 1.64, "HSE06": 1.54, "DD-PBE0": 1.22, "HISS": 1.19, "HSE06, relaxed": 1.51}, {"member": "cell 5, site 152", "r²SCAN": 1.47, "HSE06": 1.35, "DD-PBE0": 1.03, "HISS": 1.0, "HSE06, relaxed": 1.32}, {"member": "cell 5, site 76", "r²SCAN": 1.43, "HSE06": 1.34, "DD-PBE0": 1.02, "HISS": 0.99, "HSE06, relaxed": 1.3}, {"member": "cell 6, site 113", "r²SCAN": 1.47, "HSE06": 1.4, "DD-PBE0": 1.08, "HISS": 1.08, "HSE06, relaxed": 1.36}, {"member": "cell 6, site 123", "r²SCAN": 1.76, "HSE06": 1.63, "DD-PBE0": 1.31, "HISS": 1.24, "HSE06, relaxed": 1.57}, {"member": "cell 6, site 76", "r²SCAN": 1.71, "HSE06": 1.62, "DD-PBE0": 1.3, "HISS": 1.27, "HSE06, relaxed": 1.58}], "agreement": {"margin": 0.05, "all methods": {"on_each_member's_sign": {"agree": 18, "disagree": 0}, "on_each_pair's_order": {"agree": 115, "disagree": 3, "too_close_to_tell": 35}}, "HSE06 against r²SCAN": {"on_each_member's_sign": {"agree": 18, "disagree": 0}, "on_each_pair's_order": {"agree": 127, "disagree": 0, "too_close_to_tell": 26}, "mean_difference": -0.124, "mean_absolute_difference_as_percent_of_the_mean_size": 8.1, "mean_absolute_difference_in_changes_between_members_as_percent_of_their_mean_size": 17.1}, "DD-PBE0 against r²SCAN": {"on_each_member's_sign": {"agree": 18, "disagree": 0}, "on_each_pair's_order": {"agree": 127, "disagree": 0, "too_close_to_tell": 26}, "mean_difference": -0.446, "mean_absolute_difference_as_percent_of_the_mean_size": 29.0, "mean_absolute_difference_in_changes_between_members_as_percent_of_their_mean_size": 17.5}, "HISS against r²SCAN": {"on_each_member's_sign": {"agree": 18, "disagree": 0}, "on_each_pair's_order": {"agree": 115, "disagree": 3, "too_close_to_tell": 35}, "mean_difference": -0.504, "mean_absolute_difference_as_percent_of_the_mean_size": 32.8, "mean_absolute_difference_in_changes_between_members_as_percent_of_their_mean_size": 41.4}, "HSE06, relaxed against r²SCAN": {"on_each_member's_sign": {"agree": 17, "disagree": 0}, "on_each_pair's_order": {"agree": 113, "disagree": 0, "too_close_to_tell": 23}, "mean_difference": -0.176, "mean_absolute_difference_as_percent_of_the_mean_size": 11.5, "mean_absolute_difference_in_changes_between_members_as_percent_of_their_mean_size": 21.7}}}, {"quantity": "the formation energy at charge −1 with H⁻ alone, in eV", "methods_and_checks": ["Plane-wave PAW DFT, in periodic amorphous cells of 52 to 72 metal atoms that a learned potential quenched and r²SCAN relaxed. r²SCAN found the structures, and the hybrids are single points there. DD-PBE0 has 1/ε∞ of exact exchange, and HISS is a double range-separated hybrid. \"HSE06, relaxed\" is no single point, but has each structure converged again in HSE06. At each charge DFT relaxed starting structures about the site, and for a full shell that stayed there a learned potential proposed more. The lowest form at the site was taken, which needn't be the lowest in the cell. Where hops were searched, it then settled, step by step, into any lower minimum that it reaches with its electrons kept, either over less than 0.2 eV or, if that minimum is no hop away, by a way no higher than its lowest hop. Values are for the settled form unless they say otherwise. H was searched throughout one sphere, of radius 3.5 Å about an O, so its forms lie at different places. At +1 it's a hydroxyl. At −1 it was searched as H⁻ on metal, and separately as a hydroxyl beside two electrons that metals trap within 4.2 Å of the H, and a level takes the lower of those in each method unless it says otherwise. That second search mostly began by drawing two metals together as the O between them made way, or by making room for a lone pair on any Sn, Sb or Ge. It had no learned potential, hops or settling, so how fast its form arises is unknown, and charge 0 wasn't started from it. A formation energy has the Fermi level at the conduction edge, counts O from ½O₂ and H from ½H₂ at rest, and has Kumagai and Oba's correction for a charge's images. A level (q/q′) is the Fermi level at which those charges tie. Levels are counted from the same method's conduction edge in the perfect cell, with its atoms at rest, so a negative one is in the gap and a positive one in the band. A site that has no such form, as one that traps nothing, has no value. A random sample of defects was repeated, across some tens of amorphous oxides of In or Sn with various other cations. From each method's conduction edge, 136 levels lay on average 0.53 eV higher in r²SCAN than in the RPA with G₀W₀'s edge, and 0.38 higher in HSE06 (20 and 14% of G₀W₀'s gap). DD-PBE0's and HISS's differed from the RPA's by 2 and 4% of it (root mean squares), though their gaps are 19 and 23% wider. None of those was a one-electron level, or that of a hydroxyl's own search. Shallow forms may ionise in a larger cell. Nothing that this method gives for defects in this film has been checked against measurements. Against six measured amorphous oxides with Sn or Mg, HSE06's gaps were on average 31% too narrow, and HISS's and DD-PBE0's 12 and 15% off (root mean squares). What follows is of the same method in oxides of In, Ga and Zn alone. We found no measured thermodynamic level or formation energy of this defect in an amorphous film, so those and their trends with composition are unchecked. r²SCAN and HSE06 make H a shallow donor in crystalline ZnO, In₂O₃ and β-Ga₂O₃, as H or muonium is observed to be, while DD-PBE0 and HISS put its (+1/−1) level 0.3 eV under β-Ga₂O₃'s conduction edge. In dense amorphous InGaZnO₄ each method makes the lowest H⁺ stabler than the lowest H⁻ up to the conduction edge, in all eight cells, and in HSE06 no neutral atom was stable at any of 58 sites, as measured carriers and muons imply. A hydroxyl beside two trapped electrons, which was searched after that check, is stabler than the cell's lowest H⁺ at the edge in one of them in DD-PBE0 and HISS, and in none in r²SCAN or HSE06. With no bar set, H⁻'s filled level there (at the 50 or so sites where it stood out from the valence band) was on average 27% shallower in HSE06 than a measured state that grows with H but may be OH's, and 3 to 6% deeper in HISS and DD-PBE0. Five of hydrogen's harmonic wavenumbers in crystalline ZnO and In₂O₃ were 5.3% from measured ones in r²SCAN (root mean square, with the stretches' anharmonicity taken out), which just misses our bar of 5%. HSE06's gap of amorphous InGaZnO₄ is 21% under measured ones, and DD-PBE0's and HISS's are 8 to 9% over."], "members": [{"member": "cell 1, site 147", "note": "Its own metals are In2.", "r²SCAN": 2.22, "HSE06": 2.12, "DD-PBE0": 1.79, "HISS": 1.75, "HSE06, relaxed": 2.06}, {"member": "cell 1, site 62", "note": "Its own metals are InSn.", "r²SCAN": 1.2, "HSE06": 1.14, "DD-PBE0": 0.82, "HISS": 0.8, "HSE06, relaxed": 1.11}, {"member": "cell 1, site 82", "note": "Its own metals are InSn.", "r²SCAN": 2.17, "HSE06": 2.05, "DD-PBE0": 1.73, "HISS": 1.61, "HSE06, relaxed": 1.98}, {"member": "cell 2, site 110", "note": "Its own metals are In2.", "r²SCAN": 1.31, "HSE06": 1.06, "DD-PBE0": 0.73, "HISS": 0.51, "HSE06, relaxed": 1.02}, {"member": "cell 2, site 61", "note": "Its own metals are In2.", "r²SCAN": 1.68, "HSE06": 1.57, "DD-PBE0": 1.25, "HISS": 1.23, "HSE06, relaxed": 1.52}, {"member": "cell 2, site 96", "note": "Its own metals are In2.", "r²SCAN": 0.97, "HSE06": 0.78, "DD-PBE0": 0.45, "HISS": 0.3, "HSE06, relaxed": 0.73}, {"member": "cell 3, site 104", "note": "Its own metals are In2.", "r²SCAN": 1.85, "HSE06": 1.54, "DD-PBE0": 1.2, "HISS": 0.9, "HSE06, relaxed": 1.5}, {"member": "cell 3, site 115", "note": "Its own metals are In3.", "r²SCAN": 2.37, "HSE06": 2.03, "DD-PBE0": 1.71, "HISS": 1.4, "HSE06, relaxed": 1.99}, {"member": "cell 3, site 149", "note": "Its own metals are In2.", "r²SCAN": 1.91, "HSE06": 1.81, "DD-PBE0": 1.48, "HISS": 1.42, "HSE06, relaxed": 1.69}, {"member": "cell 4, site 120", "note": "Its own metals are In2.", "r²SCAN": 1.13, "HSE06": 0.98, "DD-PBE0": 0.65, "HISS": 0.53, "HSE06, relaxed": 0.94}, {"member": "cell 4, site 70", "note": "Its own metals are In2.", "r²SCAN": 1.57, "HSE06": 1.51, "DD-PBE0": 1.18, "HISS": 1.19, "HSE06, relaxed": 1.47}, {"member": "cell 4, site 88", "note": "Its own metals are In2.", "r²SCAN": 1.48, "HSE06": 1.41, "DD-PBE0": 1.09, "HISS": 1.07, "HSE06, relaxed": 1.3}, {"member": "cell 5, site 103", "note": "Its own metals are In2Ga.", "r²SCAN": 1.84, "HSE06": 1.72, "DD-PBE0": 1.4, "HISS": 1.37, "HSE06, relaxed": 1.69}, {"member": "cell 5, site 152", "note": "Its own metals are Sn.", "r²SCAN": 1.64, "HSE06": 1.48, "DD-PBE0": 1.15, "HISS": 1.03, "HSE06, relaxed": 1.45}, {"member": "cell 5, site 76", "note": "Its own metals are In2.", "r²SCAN": 1.5, "HSE06": 1.27, "DD-PBE0": 0.94, "HISS": 0.73, "HSE06, relaxed": 1.22}, {"member": "cell 6, site 113", "note": "Its own metals are InSn.", "r²SCAN": 1.69, "HSE06": 1.7, "DD-PBE0": 1.38, "HISS": 1.43, "HSE06, relaxed": 1.66}, {"member": "cell 6, site 123", "note": "Its own metals are In2.", "r²SCAN": 2.06, "HSE06": 1.91, "DD-PBE0": 1.58, "HISS": 1.5, "HSE06, relaxed": 1.83}, {"member": "cell 6, site 76", "note": "Its own metals are In.", "r²SCAN": 1.77, "HSE06": 1.6, "DD-PBE0": 1.27, "HISS": 1.12, "HSE06, relaxed": 1.55}], "agreement": {"margin": 0.05, "all methods": {"on_each_member's_sign": {"agree": 18, "disagree": 0}, "on_each_pair's_order": {"agree": 122, "disagree": 16, "too_close_to_tell": 15}}, "HSE06 against r²SCAN": {"on_each_member's_sign": {"agree": 18, "disagree": 0}, "on_each_pair's_order": {"agree": 136, "disagree": 5, "too_close_to_tell": 12}, "mean_difference": -0.149, "mean_absolute_difference_as_percent_of_the_mean_size": 8.9, "mean_absolute_difference_in_changes_between_members_as_percent_of_their_mean_size": 22.6}, "DD-PBE0 against r²SCAN": {"on_each_member's_sign": {"agree": 18, "disagree": 0}, "on_each_pair's_order": {"agree": 135, "disagree": 5, "too_close_to_tell": 13}, "mean_difference": -0.476, "mean_absolute_difference_as_percent_of_the_mean_size": 28.2, "mean_absolute_difference_in_changes_between_members_as_percent_of_their_mean_size": 23.3}, "HISS against r²SCAN": {"on_each_member's_sign": {"agree": 18, "disagree": 0}, "on_each_pair's_order": {"agree": 122, "disagree": 16, "too_close_to_tell": 15}, "mean_difference": -0.582, "mean_absolute_difference_as_percent_of_the_mean_size": 34.5, "mean_absolute_difference_in_changes_between_members_as_percent_of_their_mean_size": 49.3}, "HSE06, relaxed against r²SCAN": {"on_each_member's_sign": {"agree": 18, "disagree": 0}, "on_each_pair's_order": {"agree": 132, "disagree": 4, "too_close_to_tell": 17}, "mean_difference": -0.203, "mean_absolute_difference_as_percent_of_the_mean_size": 12.0, "mean_absolute_difference_in_changes_between_members_as_percent_of_their_mean_size": 22.1}}}, {"quantity": "the energy at charge −1 of the hydroxyl beside trapped electrons, over H⁻'s, in eV", "methods_and_checks": ["Plane-wave PAW DFT, in periodic amorphous cells of 52 to 72 metal atoms that a learned potential quenched and r²SCAN relaxed. r²SCAN found the structures, and the hybrids are single points there. DD-PBE0 has 1/ε∞ of exact exchange, and HISS is a double range-separated hybrid. \"HSE06, relaxed\" is no single point, but has each structure converged again in HSE06. At each charge DFT relaxed starting structures about the site, and for a full shell that stayed there a learned potential proposed more. The lowest form at the site was taken, which needn't be the lowest in the cell. Where hops were searched, it then settled, step by step, into any lower minimum that it reaches with its electrons kept, either over less than 0.2 eV or, if that minimum is no hop away, by a way no higher than its lowest hop. Values are for the settled form unless they say otherwise. H was searched throughout one sphere, of radius 3.5 Å about an O, so its forms lie at different places. At +1 it's a hydroxyl. At −1 it was searched as H⁻ on metal, and separately as a hydroxyl beside two electrons that metals trap within 4.2 Å of the H, and a level takes the lower of those in each method unless it says otherwise. That second search mostly began by drawing two metals together as the O between them made way, or by making room for a lone pair on any Sn, Sb or Ge. It had no learned potential, hops or settling, so how fast its form arises is unknown, and charge 0 wasn't started from it. A formation energy has the Fermi level at the conduction edge, counts O from ½O₂ and H from ½H₂ at rest, and has Kumagai and Oba's correction for a charge's images. A level (q/q′) is the Fermi level at which those charges tie. Levels are counted from the same method's conduction edge in the perfect cell, with its atoms at rest, so a negative one is in the gap and a positive one in the band. A site that has no such form, as one that traps nothing, has no value. A random sample of defects was repeated, across some tens of amorphous oxides of In or Sn with various other cations. From each method's conduction edge, 136 levels lay on average 0.53 eV higher in r²SCAN than in the RPA with G₀W₀'s edge, and 0.38 higher in HSE06 (20 and 14% of G₀W₀'s gap). DD-PBE0's and HISS's differed from the RPA's by 2 and 4% of it (root mean squares), though their gaps are 19 and 23% wider. None of those was a one-electron level, or that of a hydroxyl's own search. Shallow forms may ionise in a larger cell. Nothing that this method gives for defects in this film has been checked against measurements. Against six measured amorphous oxides with Sn or Mg, HSE06's gaps were on average 31% too narrow, and HISS's and DD-PBE0's 12 and 15% off (root mean squares). What follows is of the same method in oxides of In, Ga and Zn alone. We found no measured thermodynamic level or formation energy of this defect in an amorphous film, so those and their trends with composition are unchecked. r²SCAN and HSE06 make H a shallow donor in crystalline ZnO, In₂O₃ and β-Ga₂O₃, as H or muonium is observed to be, while DD-PBE0 and HISS put its (+1/−1) level 0.3 eV under β-Ga₂O₃'s conduction edge. In dense amorphous InGaZnO₄ each method makes the lowest H⁺ stabler than the lowest H⁻ up to the conduction edge, in all eight cells, and in HSE06 no neutral atom was stable at any of 58 sites, as measured carriers and muons imply. A hydroxyl beside two trapped electrons, which was searched after that check, is stabler than the cell's lowest H⁺ at the edge in one of them in DD-PBE0 and HISS, and in none in r²SCAN or HSE06. With no bar set, H⁻'s filled level there (at the 50 or so sites where it stood out from the valence band) was on average 27% shallower in HSE06 than a measured state that grows with H but may be OH's, and 3 to 6% deeper in HISS and DD-PBE0. Five of hydrogen's harmonic wavenumbers in crystalline ZnO and In₂O₃ were 5.3% from measured ones in r²SCAN (root mean square, with the stretches' anharmonicity taken out), which just misses our bar of 5%. HSE06's gap of amorphous InGaZnO₄ is 21% under measured ones, and DD-PBE0's and HISS's are 8 to 9% over."], "members": [{"member": "cell 1, site 147", "r²SCAN": -0.19, "HSE06": -0.11, "DD-PBE0": -0.11, "HISS": 0.18, "HSE06, relaxed": -0.1}, {"member": "cell 1, site 62", "note": "Its trapped form is shallow in r²SCAN.", "r²SCAN": -0.65, "HSE06": -0.65, "DD-PBE0": -0.59, "HISS": -0.33, "HSE06, relaxed": -0.73}, {"member": "cell 1, site 82", "note": "Its trapped form is shallow in r²SCAN.", "r²SCAN": -0.86, "HSE06": -0.94, "DD-PBE0": -0.92, "HISS": -0.72, "HSE06, relaxed": -0.98}, {"member": "cell 2, site 110", "r²SCAN": -0.55, "HSE06": -0.53, "DD-PBE0": -0.52, "HISS": -0.34, "HSE06, relaxed": -0.53}, {"member": "cell 2, site 61", "note": "Its trapped form is shallow in r²SCAN.", "r²SCAN": -0.77, "HSE06": -0.89, "DD-PBE0": -0.88, "HISS": -0.86}, {"member": "cell 2, site 96", "r²SCAN": -1.06, "HSE06": -1.21, "DD-PBE0": -1.2, "HISS": -1.16, "HSE06, relaxed": -1.2}, {"member": "cell 3, site 104", "note": "Its trapped form is shallow in r²SCAN.", "r²SCAN": -0.94, "HSE06": -0.77, "DD-PBE0": -0.73, "HISS": -0.35, "HSE06, relaxed": -0.8}, {"member": "cell 3, site 115", "note": "Its trapped form is shallow in r²SCAN.", "r²SCAN": -1.18, "HSE06": -1.25, "DD-PBE0": -1.24, "HISS": -1.12, "HSE06, relaxed": -1.25}, {"member": "cell 3, site 149", "note": "Its trapped form is shallow in r²SCAN.", "r²SCAN": -0.03, "HSE06": -0.09, "DD-PBE0": -0.08, "HISS": 0.01}, {"member": "cell 4, site 120", "note": "Its trapped form is shallow in r²SCAN.", "r²SCAN": -0.26, "HSE06": -0.3, "DD-PBE0": -0.29, "HISS": -0.08, "HSE06, relaxed": -0.31}, {"member": "cell 4, site 70", "r²SCAN": -0.63, "HSE06": -0.75, "DD-PBE0": -0.75, "HISS": -0.7, "HSE06, relaxed": -0.77}, {"member": "cell 4, site 88", "note": "Its trapped form is shallow in r²SCAN.", "r²SCAN": -0.34, "HSE06": -0.26, "DD-PBE0": -0.22, "HISS": 0.15, "HSE06, relaxed": -0.23}, {"member": "cell 5, site 103", "note": "Its trapped form is shallow in r²SCAN.", "r²SCAN": -0.47, "HSE06": -0.71, "DD-PBE0": -0.71, "HISS": -0.76}, {"member": "cell 5, site 152", "r²SCAN": -0.86, "HSE06": -0.82, "DD-PBE0": -0.8, "HISS": -0.59, "HSE06, relaxed": -0.81}, {"member": "cell 5, site 76", "note": "Its trapped form is shallow in r²SCAN.", "r²SCAN": -0.72, "HSE06": -0.59, "DD-PBE0": -0.57, "HISS": -0.13, "HSE06, relaxed": -0.61}, {"member": "cell 6, site 113", "note": "Its trapped form is shallow in r²SCAN.", "r²SCAN": -0.57, "HSE06": -0.71, "DD-PBE0": -0.7, "HISS": -0.64, "HSE06, relaxed": -0.72}, {"member": "cell 6, site 123", "note": "Its trapped form is shallow in r²SCAN.", "r²SCAN": -1.2, "HSE06": -1.05, "DD-PBE0": -1.02, "HISS": -0.66, "HSE06, relaxed": -1.01}, {"member": "cell 6, site 76", "r²SCAN": -1.41, "HSE06": -1.52, "DD-PBE0": -1.51, "HISS": -1.49, "HSE06, relaxed": -1.54}], "agreement": {"margin": 0.05, "all methods": {"on_each_member's_sign": {"agree": 15, "disagree": 2, "too_close_to_tell": 1}, "on_each_pair's_order": {"agree": 109, "disagree": 27, "too_close_to_tell": 17}}, "HSE06 against r²SCAN": {"on_each_member's_sign": {"agree": 17, "disagree": 0, "too_close_to_tell": 1}, "on_each_pair's_order": {"agree": 128, "disagree": 11, "too_close_to_tell": 14}, "mean_difference": -0.0256, "mean_absolute_difference_as_percent_of_the_mean_size": 14.2, "mean_absolute_difference_in_changes_between_members_as_percent_of_their_mean_size": 31.1}, "DD-PBE0 against r²SCAN": {"on_each_member's_sign": {"agree": 17, "disagree": 0, "too_close_to_tell": 1}, "on_each_pair's_order": {"agree": 124, "disagree": 12, "too_close_to_tell": 17}, "mean_difference": -0.00833, "mean_absolute_difference_as_percent_of_the_mean_size": 15.2, "mean_absolute_difference_in_changes_between_members_as_percent_of_their_mean_size": 33.6}, "HISS against r²SCAN": {"on_each_member's_sign": {"agree": 15, "disagree": 2, "too_close_to_tell": 1}, "on_each_pair's_order": {"agree": 110, "disagree": 27, "too_close_to_tell": 16}, "mean_difference": 0.172, "mean_absolute_difference_as_percent_of_the_mean_size": 35.5, "mean_absolute_difference_in_changes_between_members_as_percent_of_their_mean_size": 72.0}, "HSE06, relaxed against r²SCAN": {"on_each_member's_sign": {"agree": 15, "disagree": 0}, "on_each_pair's_order": {"agree": 88, "disagree": 6, "too_close_to_tell": 11}, "mean_difference": -0.0113, "mean_absolute_difference_as_percent_of_the_mean_size": 13.9, "mean_absolute_difference_in_changes_between_members_as_percent_of_their_mean_size": 32.7}}}, {"quantity": "the barrier of the lowest hop found at charge +1 (the proton moves to another O), in eV", "methods_and_checks": ["Plane-wave PAW DFT, in periodic amorphous cells of 52 to 72 metal atoms that a learned potential quenched and r²SCAN relaxed. r²SCAN found the structures, and the hybrids are single points there. DD-PBE0 has 1/ε∞ of exact exchange, and HISS is a double range-separated hybrid. \"HSE06, relaxed\" is no single point, but has each structure converged again in HSE06. At each charge DFT relaxed starting structures about the site, and for a full shell that stayed there a learned potential proposed more. The lowest form at the site was taken, which needn't be the lowest in the cell. Where hops were searched, it then settled, step by step, into any lower minimum that it reaches with its electrons kept, either over less than 0.2 eV or, if that minimum is no hop away, by a way no higher than its lowest hop. Values are for the settled form unless they say otherwise. H was searched throughout one sphere, of radius 3.5 Å about an O, so its forms lie at different places. At +1 it's a hydroxyl. At −1 it was searched as H⁻ on metal, and separately as a hydroxyl beside two electrons that metals trap within 4.2 Å of the H, and a level takes the lower of those in each method unless it says otherwise. That second search mostly began by drawing two metals together as the O between them made way, or by making room for a lone pair on any Sn, Sb or Ge. It had no learned potential, hops or settling, so how fast its form arises is unknown, and charge 0 wasn't started from it. A hop moves an O or H by over 1.5 Å to another site, or changes what an H is bonded to. It keeps any trapped electrons at every minimum and saddle on its way, and in r²SCAN has a barrier back of at least 0.15 eV. Its barrier is r²SCAN's highest saddle over the start, with no zero-point energy or correction for images. Where it has several, those within 0.1 eV of that one were tested too, and some lower ones, as where its prefactor is large. Its rate adds the waiting time over any of them that lengthens the wait by a quarter or more in some method. An untested one may still be the slowest. A rate is along that one way, and counts no time in any minimum but the start. A hop's end may fall further. A single hop may be undone, so these aren't the activation energies of diffusion. A hop is a site's lowest of its sort in r²SCAN, even where the defect would sooner ionise. A site has no value where none of that sort was converged, and may have none where its search suggests a lower one, so those that have one needn't be typical. Nor has it one in a method in which the hop is shallow, with a filled level at its start or a counted saddle over the conduction edge or within 0.3 eV of it. A random sample of defects was repeated, across some tens of amorphous oxides of In or Sn with various other cations. Against the RPA at the same structures, 227 barriers differed by 14% of their mean in r²SCAN, 8% in HSE06, 7% in DD-PBE0 and 18% in HISS (root mean squares). On average r²SCAN's were 7% lower, and HISS's 7% higher. The following tests are of the same methods in amorphous In–Ga–Zn oxides, and not in this film. Converged again in cells eight times as large, in r²SCAN at the lower cutoff, 61 barriers moved by 0.10 eV (root mean square; 12% of their mean), and most where the defect rearranges the film widely. Nine more had saddles whose filled level lay over r²SCAN's conduction edge or within 0.3 eV of it, and at least four of those ionised. Even with their electrons kept at the defect, the nine fell by 25% on average (17% in HSE06 at those structures), and two by over 75%. Nothing that this method gives for defects in this film has been checked against measurements. Against six measured amorphous oxides with Sn or Mg, HSE06's gaps were on average 31% too narrow, and HISS's and DD-PBE0's 12 and 15% off (root mean squares). What follows is of the same method in oxides of In, Ga and Zn alone. We found no measurement of single hops in a film, or of H⁻'s, so only H⁺'s long-range diffusion was tested. For H⁺ in crystalline In₂O₃, HSE06's diffusivity at 450 °C was 6 times the measured one, within our bar of 30 times, but its activation energy was 44% (0.21 eV) too high, which misses our bar of 25%. In amorphous InGaZnO₄, HSE06's diffusivity (a geometric mean of eight cells) was off from four measured ones by a factor of 12 (from the logarithms' root mean square), within the bar of 30, being about 12 times too low at 100 °C and 19 times too high at 400. Its activation energy was 54% (0.44 eV) over the slope through those four, which misses the bar of 25%, and the other methods' were 46 to 68% over. The search was widened after the first comparison, in which HSE06 had a factor of 14 and 61%. The four are from one study, by way of a later paper's figure, of films rich in H whose ratio we took to be 1:1:1, and don't lie on one line: deuterium's slope up to 200 °C is 0.89 eV, and H's from 300 °C is 1.29. In crystalline ZnO, where we set no bar as measured slopes disagree, HSE06's diffusivity at 300 °C was about 85 times two measured ones, which traps may lower. Models of films' anneals and transistors' drift that were built on like calculations have missed their tests against measurements."], "members": [{"member": "cell 1, site 147", "note": "Its own metals are In3.", "r²SCAN": 0.33, "HSE06": 0.4, "DD-PBE0": 0.41, "HISS": 0.57, "HSE06, relaxed": 0.43}, {"member": "cell 1, site 62", "note": "Its own metals are In3.", "r²SCAN": 1.17, "HSE06": 1.16, "DD-PBE0": 1.17, "HISS": 1.22, "HSE06, relaxed": 1.19}, {"member": "cell 1, site 82", "note": "Its own metals are InGa.", "r²SCAN": 1.18, "HSE06": 1.23, "DD-PBE0": 1.23, "HISS": 1.31, "HSE06, relaxed": 1.23}, {"member": "cell 2, site 110", "note": "Its own metals are In3.", "r²SCAN": 0.87, "HSE06": 0.96, "DD-PBE0": 0.97, "HISS": 1.1, "HSE06, relaxed": 0.96}, {"member": "cell 2, site 96", "note": "Its own metals are In2Ga.", "r²SCAN": 0.67, "HSE06": 0.69, "DD-PBE0": 0.69, "HISS": 0.71, "HSE06, relaxed": 0.69}, {"member": "cell 3, site 104", "note": "Its own metals are In3.", "r²SCAN": 0.94, "HSE06": 0.97, "DD-PBE0": 0.98, "HISS": 1.0}, {"member": "cell 3, site 115", "note": "Its own metals are InGaSn.", "r²SCAN": 1.18, "HSE06": 1.27, "DD-PBE0": 1.28, "HISS": 1.46, "HSE06, relaxed": 1.24}, {"member": "cell 3, site 149", "note": "Its own metals are InSn.", "r²SCAN": 0.67, "HSE06": 0.78, "DD-PBE0": 0.78, "HISS": 0.95, "HSE06, relaxed": 0.77}, {"member": "cell 4, site 120", "note": "Its own metals are GaSn.", "r²SCAN": 0.63, "HSE06": 0.66, "DD-PBE0": 0.67, "HISS": 0.76, "HSE06, relaxed": 0.67}, {"member": "cell 4, site 70", "note": "Its own metals are In3.", "r²SCAN": 0.97, "HSE06": 0.97, "DD-PBE0": 0.98, "HISS": 1.03, "HSE06, relaxed": 0.93}, {"member": "cell 5, site 103", "note": "Its own metals are InSn.", "r²SCAN": 0.88, "HSE06": 0.97, "DD-PBE0": 0.98, "HISS": 1.11, "HSE06, relaxed": 0.97}, {"member": "cell 5, site 76", "note": "Its own metals are In2Ga.", "r²SCAN": 0.8, "HSE06": 0.92, "DD-PBE0": 0.93, "HISS": 1.15, "HSE06, relaxed": 0.92}, {"member": "cell 6, site 113", "note": "Its own metals are In3.", "r²SCAN": 0.26, "HSE06": 0.3, "DD-PBE0": 0.31, "HISS": 0.37, "HSE06, relaxed": 0.3}, {"member": "cell 6, site 123", "note": "Its own metals are In3.", "r²SCAN": 0.95, "HSE06": 0.9, "DD-PBE0": 0.9, "HISS": 0.86, "HSE06, relaxed": 0.89}, {"member": "cell 6, site 76", "note": "Its own metals are InSn.", "r²SCAN": 0.43, "HSE06": 0.47, "DD-PBE0": 0.47, "HISS": 0.55, "HSE06, relaxed": 0.48}], "agreement": {"margin": 0.05, "all methods": {"on_each_member's_sign": {"agree": 15, "disagree": 0}, "on_each_pair's_order": {"agree": 81, "disagree": 10, "too_close_to_tell": 14}}, "HSE06 against r²SCAN": {"on_each_member's_sign": {"agree": 15, "disagree": 0}, "on_each_pair's_order": {"agree": 84, "disagree": 2, "too_close_to_tell": 19}, "mean_difference": 0.048, "mean_absolute_difference_as_percent_of_the_mean_size": 7.0, "mean_absolute_difference_in_changes_between_members_as_percent_of_their_mean_size": 16.1}, "DD-PBE0 against r²SCAN": {"on_each_member's_sign": {"agree": 15, "disagree": 0}, "on_each_pair's_order": {"agree": 84, "disagree": 2, "too_close_to_tell": 19}, "mean_difference": 0.0547, "mean_absolute_difference_as_percent_of_the_mean_size": 7.7, "mean_absolute_difference_in_changes_between_members_as_percent_of_their_mean_size": 16.4}, "HISS against r²SCAN": {"on_each_member's_sign": {"agree": 15, "disagree": 0}, "on_each_pair's_order": {"agree": 81, "disagree": 10, "too_close_to_tell": 14}, "mean_difference": 0.148, "mean_absolute_difference_as_percent_of_the_mean_size": 20.1, "mean_absolute_difference_in_changes_between_members_as_percent_of_their_mean_size": 39.6}, "HSE06, relaxed against r²SCAN": {"on_each_member's_sign": {"agree": 14, "disagree": 0}, "on_each_pair's_order": {"agree": 74, "disagree": 2, "too_close_to_tell": 15}, "mean_difference": 0.0486, "mean_absolute_difference_as_percent_of_the_mean_size": 8.0, "mean_absolute_difference_in_changes_between_members_as_percent_of_their_mean_size": 16.6}}}, {"quantity": "the barrier of the lowest hop found at charge −1 (H moves among the metals), in eV", "methods_and_checks": ["Plane-wave PAW DFT, in periodic amorphous cells of 52 to 72 metal atoms that a learned potential quenched and r²SCAN relaxed. r²SCAN found the structures, and the hybrids are single points there. DD-PBE0 has 1/ε∞ of exact exchange, and HISS is a double range-separated hybrid. \"HSE06, relaxed\" is no single point, but has each structure converged again in HSE06. At each charge DFT relaxed starting structures about the site, and for a full shell that stayed there a learned potential proposed more. The lowest form at the site was taken, which needn't be the lowest in the cell. Where hops were searched, it then settled, step by step, into any lower minimum that it reaches with its electrons kept, either over less than 0.2 eV or, if that minimum is no hop away, by a way no higher than its lowest hop. Values are for the settled form unless they say otherwise. H was searched throughout one sphere, of radius 3.5 Å about an O, so its forms lie at different places. At +1 it's a hydroxyl. At −1 it was searched as H⁻ on metal, and separately as a hydroxyl beside two electrons that metals trap within 4.2 Å of the H, and a level takes the lower of those in each method unless it says otherwise. That second search mostly began by drawing two metals together as the O between them made way, or by making room for a lone pair on any Sn, Sb or Ge. It had no learned potential, hops or settling, so how fast its form arises is unknown, and charge 0 wasn't started from it. A hop moves an O or H by over 1.5 Å to another site, or changes what an H is bonded to. It keeps any trapped electrons at every minimum and saddle on its way, and in r²SCAN has a barrier back of at least 0.15 eV. Its barrier is r²SCAN's highest saddle over the start, with no zero-point energy or correction for images. Where it has several, those within 0.1 eV of that one were tested too, and some lower ones, as where its prefactor is large. Its rate adds the waiting time over any of them that lengthens the wait by a quarter or more in some method. An untested one may still be the slowest. A rate is along that one way, and counts no time in any minimum but the start. A hop's end may fall further. A single hop may be undone, so these aren't the activation energies of diffusion. A hop is a site's lowest of its sort in r²SCAN, even where the defect would sooner ionise. A site has no value where none of that sort was converged, and may have none where its search suggests a lower one, so those that have one needn't be typical. Nor has it one in a method in which the hop is shallow, with a filled level at its start or a counted saddle over the conduction edge or within 0.3 eV of it. A random sample of defects was repeated, across some tens of amorphous oxides of In or Sn with various other cations. Against the RPA at the same structures, 227 barriers differed by 14% of their mean in r²SCAN, 8% in HSE06, 7% in DD-PBE0 and 18% in HISS (root mean squares). On average r²SCAN's were 7% lower, and HISS's 7% higher. The following tests are of the same methods in amorphous In–Ga–Zn oxides, and not in this film. Converged again in cells eight times as large, in r²SCAN at the lower cutoff, 61 barriers moved by 0.10 eV (root mean square; 12% of their mean), and most where the defect rearranges the film widely. Nine more had saddles whose filled level lay over r²SCAN's conduction edge or within 0.3 eV of it, and at least four of those ionised. Even with their electrons kept at the defect, the nine fell by 25% on average (17% in HSE06 at those structures), and two by over 75%. Nothing that this method gives for defects in this film has been checked against measurements. Against six measured amorphous oxides with Sn or Mg, HSE06's gaps were on average 31% too narrow, and HISS's and DD-PBE0's 12 and 15% off (root mean squares). What follows is of the same method in oxides of In, Ga and Zn alone. We found no measurement of single hops in a film, or of H⁻'s, so only H⁺'s long-range diffusion was tested. For H⁺ in crystalline In₂O₃, HSE06's diffusivity at 450 °C was 6 times the measured one, within our bar of 30 times, but its activation energy was 44% (0.21 eV) too high, which misses our bar of 25%. In amorphous InGaZnO₄, HSE06's diffusivity (a geometric mean of eight cells) was off from four measured ones by a factor of 12 (from the logarithms' root mean square), within the bar of 30, being about 12 times too low at 100 °C and 19 times too high at 400. Its activation energy was 54% (0.44 eV) over the slope through those four, which misses the bar of 25%, and the other methods' were 46 to 68% over. The search was widened after the first comparison, in which HSE06 had a factor of 14 and 61%. The four are from one study, by way of a later paper's figure, of films rich in H whose ratio we took to be 1:1:1, and don't lie on one line: deuterium's slope up to 200 °C is 0.89 eV, and H's from 300 °C is 1.29. In crystalline ZnO, where we set no bar as measured slopes disagree, HSE06's diffusivity at 300 °C was about 85 times two measured ones, which traps may lower. Models of films' anneals and transistors' drift that were built on like calculations have missed their tests against measurements."], "members": [{"member": "cell 1, site 147", "note": "Its own metals are In2.", "r²SCAN": 0.41, "HSE06": 0.41, "DD-PBE0": 0.41, "HISS": 0.4, "HSE06, relaxed": 0.41}, {"member": "cell 1, site 62", "note": "Its own metals are InSn. In r²SCAN it would probably ionise first.", "r²SCAN": 0.65, "HSE06": 0.45, "DD-PBE0": 0.45, "HISS": 0.26}, {"member": "cell 1, site 82", "note": "Its own metals are InSn. In r²SCAN it would probably ionise first.", "r²SCAN": 0.48, "HSE06": 0.57, "DD-PBE0": 0.58, "HISS": 0.8, "HSE06, relaxed": 0.59}, {"member": "cell 2, site 110", "note": "Its own metals are In2.", "r²SCAN": 0.36, "HSE06": 0.4, "DD-PBE0": 0.4, "HISS": 0.49, "HSE06, relaxed": 0.39}, {"member": "cell 2, site 61", "note": "Its own metals are In2. In r²SCAN it would probably ionise first.", "r²SCAN": 1.16, "HSE06": 1.18, "DD-PBE0": 1.18, "HISS": 1.27, "HSE06, relaxed": 1.19}, {"member": "cell 2, site 96", "note": "Its own metals are In2.", "r²SCAN": 0.63, "HSE06": 0.72, "DD-PBE0": 0.73, "HISS": 0.84, "HSE06, relaxed": 0.73}, {"member": "cell 3, site 104", "note": "Its own metals are In2. In r²SCAN it would probably ionise first.", "r²SCAN": 0.59, "HSE06": 0.7, "DD-PBE0": 0.7, "HISS": 0.88, "HSE06, relaxed": 0.68}, {"member": "cell 3, site 115", "note": "Its own metals are In3.", "r²SCAN": 0.25, "HSE06": 0.27, "DD-PBE0": 0.27, "HISS": 0.27, "HSE06, relaxed": 0.28}, {"member": "cell 4, site 120", "note": "Its own metals are In2. In r²SCAN it would probably ionise first.", "r²SCAN": 1.32, "HSE06": 1.44, "DD-PBE0": 1.44, "HISS": 1.61, "HSE06, relaxed": 1.42}, {"member": "cell 4, site 70", "note": "Its own metals are In2. In r²SCAN it would probably ionise first.", "r²SCAN": 1.24, "HSE06": 1.26, "DD-PBE0": 1.27, "HISS": 1.35, "HSE06, relaxed": 1.24}, {"member": "cell 4, site 88", "note": "Its own metals are In2. In r²SCAN it would probably ionise first.", "r²SCAN": 1.09, "HSE06": 1.22, "DD-PBE0": 1.23, "HISS": 1.46, "HSE06, relaxed": 1.28}, {"member": "cell 5, site 103", "note": "Its own metals are In2Ga.", "r²SCAN": 0.85, "HSE06": 0.83, "DD-PBE0": 0.83, "HISS": 0.92, "HSE06, relaxed": 0.82}, {"member": "cell 5, site 152", "note": "Its own metals are Sn. In r²SCAN it would probably ionise first.", "HSE06": 1.14, "DD-PBE0": 1.15, "HISS": 1.29, "HSE06, relaxed": 1.13}, {"member": "cell 5, site 76", "note": "Its own metals are In2. In r²SCAN it would probably ionise first.", "r²SCAN": 1.43, "HSE06": 1.53, "DD-PBE0": 1.54, "HISS": 1.74, "HSE06, relaxed": 1.54}, {"member": "cell 6, site 113", "note": "Its own metals are InSn. In r²SCAN it would probably ionise first.", "r²SCAN": 0.85, "HSE06": 0.79, "DD-PBE0": 0.79, "HISS": 0.76, "HSE06, relaxed": 0.79}, {"member": "cell 6, site 123", "note": "Its own metals are In2. In r²SCAN it would probably ionise first.", "r²SCAN": 0.44, "HSE06": 0.57, "DD-PBE0": 0.58, "HISS": 0.75, "HSE06, relaxed": 0.6}, {"member": "cell 6, site 76", "note": "Its own metals are In. In r²SCAN it would probably ionise first.", "r²SCAN": 0.54, "HSE06": 0.66, "DD-PBE0": 0.68, "HISS": 0.81, "HSE06, relaxed": 0.67}], "agreement": {"margin": 0.05, "all methods": {"on_each_member's_sign": {"agree": 17, "disagree": 0}, "on_each_pair's_order": {"agree": 109, "disagree": 10, "too_close_to_tell": 17}}, "DD-PBE0 against HSE06": {"on_each_member's_sign": {"agree": 17, "disagree": 0}, "on_each_pair's_order": {"agree": 125, "disagree": 0, "too_close_to_tell": 11}, "mean_difference": 0.00529, "mean_absolute_difference_as_percent_of_the_mean_size": 0.6, "mean_absolute_difference_in_changes_between_members_as_percent_of_their_mean_size": 1.4}, "HISS against HSE06": {"on_each_member's_sign": {"agree": 17, "disagree": 0}, "on_each_pair's_order": {"agree": 116, "disagree": 2, "too_close_to_tell": 18}, "mean_difference": 0.104, "mean_absolute_difference_as_percent_of_the_mean_size": 15.7, "mean_absolute_difference_in_changes_between_members_as_percent_of_their_mean_size": 26.7}, "r²SCAN against HSE06": {"on_each_member's_sign": {"agree": 16, "disagree": 0}, "on_each_pair's_order": {"agree": 105, "disagree": 4, "too_close_to_tell": 11}, "mean_difference": -0.0444, "mean_absolute_difference_as_percent_of_the_mean_size": 9.8, "mean_absolute_difference_in_changes_between_members_as_percent_of_their_mean_size": 20.7}, "HSE06, relaxed against HSE06": {"on_each_member's_sign": {"agree": 16, "disagree": 0}, "on_each_pair's_order": {"agree": 111, "disagree": 0, "too_close_to_tell": 9}, "mean_difference": 0.00438, "mean_absolute_difference_as_percent_of_the_mean_size": 1.8, "mean_absolute_difference_in_changes_between_members_as_percent_of_their_mean_size": 5.0}}}, {"quantity": "the barrier of the lowest hop found at charge −1 (from H on metal to a hydroxyl), in eV", "methods_and_checks": ["Plane-wave PAW DFT, in periodic amorphous cells of 52 to 72 metal atoms that a learned potential quenched and r²SCAN relaxed. r²SCAN found the structures, and the hybrids are single points there. DD-PBE0 has 1/ε∞ of exact exchange, and HISS is a double range-separated hybrid. \"HSE06, relaxed\" is no single point, but has each structure converged again in HSE06. At each charge DFT relaxed starting structures about the site, and for a full shell that stayed there a learned potential proposed more. The lowest form at the site was taken, which needn't be the lowest in the cell. Where hops were searched, it then settled, step by step, into any lower minimum that it reaches with its electrons kept, either over less than 0.2 eV or, if that minimum is no hop away, by a way no higher than its lowest hop. Values are for the settled form unless they say otherwise. H was searched throughout one sphere, of radius 3.5 Å about an O, so its forms lie at different places. At +1 it's a hydroxyl. At −1 it was searched as H⁻ on metal, and separately as a hydroxyl beside two electrons that metals trap within 4.2 Å of the H, and a level takes the lower of those in each method unless it says otherwise. That second search mostly began by drawing two metals together as the O between them made way, or by making room for a lone pair on any Sn, Sb or Ge. It had no learned potential, hops or settling, so how fast its form arises is unknown, and charge 0 wasn't started from it. A hop moves an O or H by over 1.5 Å to another site, or changes what an H is bonded to. It keeps any trapped electrons at every minimum and saddle on its way, and in r²SCAN has a barrier back of at least 0.15 eV. Its barrier is r²SCAN's highest saddle over the start, with no zero-point energy or correction for images. Where it has several, those within 0.1 eV of that one were tested too, and some lower ones, as where its prefactor is large. Its rate adds the waiting time over any of them that lengthens the wait by a quarter or more in some method. An untested one may still be the slowest. A rate is along that one way, and counts no time in any minimum but the start. A hop's end may fall further. A single hop may be undone, so these aren't the activation energies of diffusion. A hop is a site's lowest of its sort in r²SCAN, even where the defect would sooner ionise. A site has no value where none of that sort was converged, and may have none where its search suggests a lower one, so those that have one needn't be typical. Nor has it one in a method in which the hop is shallow, with a filled level at its start or a counted saddle over the conduction edge or within 0.3 eV of it. A random sample of defects was repeated, across some tens of amorphous oxides of In or Sn with various other cations. Against the RPA at the same structures, 227 barriers differed by 14% of their mean in r²SCAN, 8% in HSE06, 7% in DD-PBE0 and 18% in HISS (root mean squares). On average r²SCAN's were 7% lower, and HISS's 7% higher. The following tests are of the same methods in amorphous In–Ga–Zn oxides, and not in this film. Converged again in cells eight times as large, in r²SCAN at the lower cutoff, 61 barriers moved by 0.10 eV (root mean square; 12% of their mean), and most where the defect rearranges the film widely. Nine more had saddles whose filled level lay over r²SCAN's conduction edge or within 0.3 eV of it, and at least four of those ionised. Even with their electrons kept at the defect, the nine fell by 25% on average (17% in HSE06 at those structures), and two by over 75%. Nothing that this method gives for defects in this film has been checked against measurements. Against six measured amorphous oxides with Sn or Mg, HSE06's gaps were on average 31% too narrow, and HISS's and DD-PBE0's 12 and 15% off (root mean squares). What follows is of the same method in oxides of In, Ga and Zn alone. We found no measurement of single hops in a film, or of H⁻'s, so only H⁺'s long-range diffusion was tested. For H⁺ in crystalline In₂O₃, HSE06's diffusivity at 450 °C was 6 times the measured one, within our bar of 30 times, but its activation energy was 44% (0.21 eV) too high, which misses our bar of 25%. In amorphous InGaZnO₄, HSE06's diffusivity (a geometric mean of eight cells) was off from four measured ones by a factor of 12 (from the logarithms' root mean square), within the bar of 30, being about 12 times too low at 100 °C and 19 times too high at 400. Its activation energy was 54% (0.44 eV) over the slope through those four, which misses the bar of 25%, and the other methods' were 46 to 68% over. The search was widened after the first comparison, in which HSE06 had a factor of 14 and 61%. The four are from one study, by way of a later paper's figure, of films rich in H whose ratio we took to be 1:1:1, and don't lie on one line: deuterium's slope up to 200 °C is 0.89 eV, and H's from 300 °C is 1.29. In crystalline ZnO, where we set no bar as measured slopes disagree, HSE06's diffusivity at 300 °C was about 85 times two measured ones, which traps may lower. Models of films' anneals and transistors' drift that were built on like calculations have missed their tests against measurements."], "members": [{"member": "cell 2, site 110", "note": "Its own metals are In2.", "r²SCAN": 0.25, "HSE06": 0.32, "DD-PBE0": 0.33, "HISS": 0.5, "HSE06, relaxed": 0.32}, {"member": "cell 2, site 96", "note": "Its own metals are In2.", "r²SCAN": 0.67, "HSE06": 0.66, "DD-PBE0": 0.67, "HISS": 0.81, "HSE06, relaxed": 0.68}, {"member": "cell 4, site 120", "note": "Its own metals are In2. In r²SCAN it would probably ionise first.", "HSE06": 1.57, "DD-PBE0": 1.58, "HISS": 1.62, "HSE06, relaxed": 1.56}], "agreement": {"margin": 0.05, "all methods": {"on_each_member's_sign": {"agree": 3, "disagree": 0}, "on_each_pair's_order": {"agree": 3, "disagree": 0}}, "DD-PBE0 against HSE06": {"on_each_member's_sign": {"agree": 3, "disagree": 0}, "on_each_pair's_order": {"agree": 3, "disagree": 0}, "mean_difference": 0.01, "mean_absolute_difference_as_percent_of_the_mean_size": 1.2, "mean_absolute_difference_in_changes_between_members_as_percent_of_their_mean_size": 0.0}, "HISS against HSE06": {"on_each_member's_sign": {"agree": 3, "disagree": 0}, "on_each_pair's_order": {"agree": 3, "disagree": 0}, "mean_difference": 0.127, "mean_absolute_difference_as_percent_of_the_mean_size": 14.9, "mean_absolute_difference_in_changes_between_members_as_percent_of_their_mean_size": 10.4}, "HSE06, relaxed against HSE06": {"on_each_member's_sign": {"agree": 3, "disagree": 0}, "on_each_pair's_order": {"agree": 3, "disagree": 0}, "mean_difference": 0.00333, "mean_absolute_difference_as_percent_of_the_mean_size": 1.2, "mean_absolute_difference_in_changes_between_members_as_percent_of_their_mean_size": 2.4}, "r²SCAN against HSE06": {"on_each_member's_sign": {"agree": 2, "disagree": 0}, "on_each_pair's_order": {"agree": 1, "disagree": 0}, "mean_difference": -0.03, "mean_absolute_difference_as_percent_of_the_mean_size": 8.2, "mean_absolute_difference_in_changes_between_members_as_percent_of_their_mean_size": 23.5}}}]}